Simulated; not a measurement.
{"formula": "SrPd2Ge2", "space_group": "I4/mmm", "property": "Bader charges", "method": {"name": "r²SCAN, with Bader's analysis of the density", "program": "our DFT code", "known_error": "In our tests on over 100 crystals, our DFT code's and VASP's mean charges of an element differed by 0.01 e in the median, and by about 0.3 e at most, in perchlorates, where our DFT code's match a calculation with all the electrons."}, "notes": ["A Bader charge is not an oxidation state: in a salt it's usually smaller, and in an alloy it also counts how the atoms share the space.", "Our own script averages the atoms' charges, and gives any maximum of the density on a bond between two like atoms of a non-metal or metalloid to those atoms.", "Electrons between the atoms, as in an electride, count as an atom's unless the density has a maximum there."], "values": {"mean_charges_e": {"Sr": 1.42, "Pd": -0.58, "Ge": -0.13}, "mean_basin_volumes_Å3": {"Sr": 18.2, "Pd": 20.8, "Ge": 19.9}}, "structure": {"cell": {"a": 4.41, "c": 10.235}, "sites": [["Sr", "2a", 0, 0, 0], ["Pd", "4d", 0, 0.5, 0.25], ["Ge", "4e", 0, 0, 0.3701]], "relaxed_in": "r²SCAN", "starting_structure": "a calculated one from the Materials Project"}, "ground_state": {"method": "r²SCAN", "program": "our DFT code", "energy_above_hull_meV_per_atom": 0, "magnetic_order": "none"}, "run_times": {"this_property": ["Our DFT code, r²SCAN single point with Bader charges (5 atoms, 864 k-points): 14 s on 4 vCPUs (Intel Xeon)."]}}